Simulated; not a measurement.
{"formula": "Mg2HfNi9", "space_group": "R-3m", "property": "magnetic ground state among collinear orders", "method": {"name": "r²SCAN", "program": "dft", "known_error": "On metals of V to Ni other than oxides and halides in our tests, it told rightly whether a magnet has a net moment or is an antiferromagnet in 82 of 96, made strong magnets' net moments 14% too large on average, and gave moments to 13 of 22 that have no magnetic order. Its competing phases and elements may have used any of our builds. Put on one zero, their energies agreed within 0.13 meV per atom in nine of ten, but about one magnetic run in fifty ended in another state."}, "notes": ["The moments are spins alone, and a site's is that within a sphere whose radius is about 0.4 of its atom's shortest bond.", "A label such as Ni1 counts that element's sites, in the structure's order.", "The values with spin–orbit coupling rest on a further run, with no atom moved and the spins started along c. All the others leave it out.", "Moments that are too large can reverse the polarisation's sign, as they do in iron.", "In our tests r²SCAN made most magnetic metals' net moments too large, a few by over half. A weak moment can be several times too large, and even a large one may not be real."], "caution": "Some of these results are doubtful; see the notes after them.", "values": {"magnetic_order": "ferromagnetic", "kind_of_order_is_decided_in_this_method": true, "net_moment_μB_per_formula_unit": 2.72, "magnetisation_T": 0.21, "site_moments_μB": {"Hf": -0.07, "Ni1": 0.27, "Ni2": 0.31, "Ni3": 0.39}, "spin_polarisation_at_fermi_level_percent": -48, "with_spin_orbit": {"sizes_of_spin_moments_μB": {"Ni": {"from": 0.29, "to": 0.41}}, "net_spin_moment_μB_per_formula_unit": 2.84}, "without_it_on_the_same_k_points": {"sizes_of_spin_moments_μB": {"Ni": {"from": 0.29, "to": 0.42}}, "net_spin_moment_μB_per_formula_unit": 2.85}, "list_of_orders": [{"order": "parallel spins", "energy_meV_per_magnetic_atom": 0}, {"order": "no moments", "energy_meV_per_magnetic_atom": 13.0}]}, "structure": {"cell": {"a": 4.722, "c": 23.373}, "sites": [["Mg", "6c", 0, 0, 0.1428], ["Hf", "3a", 0, 0, 0], ["Ni", "3b", 0, 0, 0.5], ["Ni", "6c", 0, 0, 0.334], ["Ni", "18h", 0.1655, 0.8345, 0.25]], "relaxed_in": "r²SCAN", "starting_structure": "a calculated one from the Alexandria database"}, "ground_state": {"method": "r²SCAN", "program": "dft", "energy_above_hull_meV_per_atom": 31}, "notes_on_the_results": {"notes": ["By their coarse meshes of k-points, the list's energies can be several meV off.", "The polarisation is averaged over about 0.1 eV, and is negative since it favours the minority spin.", "DFT often gives a metal weak moments that the real one lacks, so this one's may not be real.", "This is the lowest state found from seven collinear starts. The list's distances and energies, per Ni, are from rougher runs with fewer k-points, on the structure relaxed from parallel spins. With the two compared states relaxed and with the full k-points, the best other state lies 12.0 meV per Ni higher."]}}